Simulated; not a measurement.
{"formula": "LiAcCl4", "space_group": "I4_1/a", "property": "relaxed structure and formation energy", "method": {"name": "r²SCAN+rVV10", "program": "dft", "known_error": "On compounds with a large volume per atom in our tests, it missed measured formation enthalpies by 0.06 eV per atom and volumes by 1.7% on average."}, "notes": ["A learned potential took the relaxation's first steps, and DFT finished it. No distortion of lower symmetry was looked for, except any that an order of spins or orbitals brings, so the crystal may be unstable against one.", "The values with spin–orbit coupling rest on a further run, with no atom moved. All the others leave it out.", "The hull is built from a list of measured and predicted phases of these elements, in the same method. Most of those were relaxed by a learned potential and then loosely by DFT, which in a few left the potential's cell as it was.", "The formation energy is relative to bcc Li, fcc Ac and Cl₂ molecules.", "Our list of phases has no other structure of this formula, so none was compared.", "Actinium has no stable isotope, so this crystal is radioactive.", "The gap of a halide in r²SCAN+rVV10 is typically 25 to 35% too narrow, by our tests."], "structure": {"origin_choice": 2, "cell": {"a": 6.648, "c": 14.054}, "sites": [["Li", "4a", 0, 0.25, 0.125], ["Ac", "4b", 0, 0.25, 0.625], ["Cl", "16f", 0.1611, 0.0185, 0.7932]], "relaxed_in": "r²SCAN+rVV10", "before_relaxation": {"source": "a guess, made by putting other elements into another crystal's structure, and relaxing or resizing it with learned potentials", "space_group": "I4_1/a", "origin_choice": 2, "cell": {"a": 6.723, "c": 13.945}, "sites": [["Li", "4a", 0, 0.25, 0.125], ["Ac", "4b", 0, 0.25, 0.625], ["Cl", "16f", 0.1743, 0.0093, 0.7868]]}}, "values": {"formation_energy_eV_per_atom": -2.653, "energy_above_hull_meV_per_atom": 30, "cohesive_energy_eV_per_atom": 4.44, "band_gap_eV": 6.04, "gap_is_direct": false, "least_direct_gap_eV": 6.1, "density_g_per_cm3": 4.02, "volume_Å3_per_atom": 25.88, "magnetic_order": "none", "formation_energy_with_spin_orbit_eV_per_atom": -2.65, "band_gap_with_spin_orbit_eV": 6.0, "least_direct_gap_with_spin_orbit_eV": 6.1, "dimensions_of_bonding": 3, "is_polar": false, "nearest_neighbours_Å": {"Li–Cl": 2.38, "Ac–Cl": 2.96}, "neighbours": {"Li": "4 Cl at 2.38 Å [LiCl₄ tetrahedron, angles 104 to 122°]", "Ac": "8 Cl (4 at 2.96 and 4 at 3.02 Å) [AcCl₈ triangular dodecahedron]", "Cl": "1 Li at 2.38 Å and 2 Ac at 2.96 and 3.02 Å"}, "lowest_mixture_of_other_formulas": [{"formula": "AcCl3", "space_group": "P6_3/m", "share_of_atoms": 0.667, "formation_energy_eV_per_atom": -2.962, "structure_is_from": "the Materials Project"}, {"formula": "LiCl", "space_group": "Fm-3m", "share_of_atoms": 0.333, "formation_energy_eV_per_atom": -2.126, "structure_is_from": "the Materials Project"}], "energy_above_that_mixture_meV_per_atom": 30}, "notes_on_the_results": {"notes": ["Through its 4 Cl, Li shares corners with 8 Ac. Through its 8 Cl, Ac shares edges with 4 Ac, and corners with 8 Li.", "No moments survive from a start with parallel spins.", "The band gap is indirect, from the zone-boundary point k = (0, 0, 1) to a point near k = (0.38, 0.37, 0.25). The least direct gap lies at a point near k = (0.01, 0.01, 0.7). Here k is in the reciprocal axes of the conventional cell."]}, "run_times": {"relaxation_and_ground_state": ["The learned potential PET-MAD, first guess at the structure, which DFT may not use (12 atoms): 12 s on 4 vCPUs (AMD EPYC).", "r²SCAN+rVV10 single point, 3 runs (12 atoms): from 28 s (3×3×3 k-mesh) to 70 s (32 k-points, spin-polarised) on 4 vCPUs (Intel Xeon), summing to 2.2 min.", "r²SCAN+rVV10 relaxation (12 atoms, 32 k-points, 6 steps): 2.2 min on 4 vCPUs (Intel Xeon).", "r²SCAN+rVV10 single point with band energies, 2 runs (12 atoms, 32 k-points): 10 s (bands at 38 k-points) and 17 s (bands at 50 k-points) on 16 vCPUs (Intel Xeon).", "r²SCAN+rVV10 single point with band energies (12 atoms, 32 k-points, bands at 15 k-points): 38 s on 4 vCPUs (Intel Xeon).", "r²SCAN+rVV10+SOC single point with band energies (12 atoms, 3×3×3 k-mesh, bands at 10 k-points): 29 s on 16 vCPUs (Intel Xeon).", "Together these used 36 vCPU-minutes."]}}